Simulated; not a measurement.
{"formula": "Mg4RhIrGe2", "space_group": "P-6m2", "property": "optical response and colour of a metal", "method": {"name": "r²SCAN", "program": "dft", "known_error": "In our tests on 21 metals, its reflectance near 633 nm missed the measured one by 4 percentage points in the median, but by 19 to 28 in copper, TiN and AuAl₂, and in an earlier test by 38 in VN."}, "notes": ["The spectrum is that of independent particles, without local fields or spin–orbit coupling. The free electrons' damping isn't calculated, but taken as 0.1 eV. The transitions between bands are smeared by 0.1 eV, and their lifetimes, which would smooth peaks and dips, are left out.", "The lowest plasmon is taken as the first energy at which ε₁ rises through zero with an ε₂ under 2, or under 5 if that zero is sharp. The strongest peak of energy loss can lie far higher. Over 8 eV ε₁ often grazes zero, so the plasmon can be many eV wide, and another zero could have counted. Its energy hasn't been tested against measurement."], "structure": {"cell": {"a": 4.271, "c": 8.757}, "sites": [["Mg", "2g", 0, 0, 0.3335], ["Mg", "2h", "1/3", "2/3", 0.1679], ["Rh", "1a", 0, 0, 0], ["Ir", "1d", "1/3", "2/3", 0.5], ["Ge", "1e", "2/3", "1/3", 0], ["Ge", "1f", "2/3", "1/3", 0.5]], "relaxed_in": "r²SCAN", "starting_structure": "a calculated one from the Open Quantum Materials Database"}, "values": {"unscreened_plasma_energy_of_free_electrons_eV": 5.08, "least_unscreened_plasma_energy_over_polarisations_eV": 1.4, "polarisation_of_plasmon_and_onset": "across c", "lowest_plasmon_eV": 16.99, "interband_onset_eV": null, "reflectance_percent": {"450 nm": 50, "550 nm": 54, "633 nm": 52, "650 nm": 51}, "permittivity_at_633_nm": {"ε1": 2.0, "ε2": 16}, "interband_ε2": {"0.5 eV": 3.0, "0.75 eV": 16, "1 eV": 18, "1.25 eV": 16, "1.5 eV": 13, "2 eV": 15, "3 eV": 9.4, "5 eV": 7.9}, "colour_CIELAB": {"L*": 78, "a*": -2, "b*": 4, "C*": 4}, "sunlight_absorbed_by_an_opaque_piece_percent": 46, "daylight_through_a_10_nm_film_percent": 29, "width_of_hyperbolic_range_eV": 0.26, "absorption_of_a_small_sphere_in_water_um2_per_um3": {"400 to 700 nm": 20, "700 to 1350 nm": 4.5}, "mean_interband_ε2_from_800_to_2500_nm": 14}, "ground_state": {"method": "r²SCAN", "program": "dft", "energy_above_hull_meV_per_atom": 1, "magnetic_order": "none"}, "notes_on_the_results": {"notes": ["A reflectance is a flat surface's at normal incidence, and the colour is that of its mirror reflection in daylight. They and ε are means over polarisations. The film is free-standing, and the sunlight is AM1.5G. The sphere is far smaller than the wavelength, and a value for a range is a mean over photon energy.", "The crystal is so anisotropic that the film is calculated from the whole tensor of ε, and not from its mean. The film's value is the daylight that passes through flat grains which are much wider than the wavelength, averaged over all their orientations, for unpolarised light that falls face on. A single crystal 10 nm thick would pass 25 to 33%, depending on its orientation. A film whose grains are far smaller than its thickness would pass 30%, by Bruggeman's effective medium. We haven't tested either model of the grains against a measured film, and grains of a size between them can give a value outside both.", "The free electrons' plasma energy is 5.08 eV (6.1 across c and 1.4 along c). The plasmon is given for light polarised across c, where the crystal conducts best. That polarisation's ε₁ first rises through zero at 3.30 eV, but with an ε₂ of 5.3 that is too damped to count as a plasmon. The lowest zero that is sharp, or has little loss, is the plasmon at 16.99 eV.", "Up to 8 eV, the mean ε₂ of the transitions between bands has local peaks of 21 at 0.9 eV, 15 at 2.0 eV and 12 at 4.2 eV. For light polarised across c, the ε₂ of the transitions between bands is already over 1 at 0.3 eV, the lowest energy that is looked at, so no onset is given. A clear window, in which it stays under 1 just above the plasmon, is looked for only where the plasmon lies under 5 eV.", "At 633 nm, by axis, ε is −4.7 + 19i across c and 15 + 9.2i along c. Depending on the polarisation, it reflects 58% across c and 40% along c, a contrast of 18 points.", "Between 0.5 and 5 eV, a small sphere of it in water absorbs with its most prominent peak at 3.20 eV, where its cross-section for each volume is 40 μm² per μm³ and ε is −1.0 + 5.7i for the polarisation that absorbs most. By 5 eV that cross-section has risen further, to 54. The sphere's plasmon needs ε₁ near −3.5 and a small ε₂.", "From 0.47 eV to 0.73 eV the crystal is hyperbolic: ε₁ is negative for one polarisation and positive for another, and in both larger in size than ε₂. The loss matters least at 0.54 eV, where ε is −94 + 27i across c and 5.8 + 1.6i along c. Its lower end is set by the positive ε₁, and just beyond it ε is 2.5 + 2.8i along c. Its upper end is set by the negative ε₁, and just beyond it ε is −31 + 32i across c."]}, "run_times": {"this_property": ["r²SCAN single point with independent-particle optics (8 atoms, 500 k-points, 104 bands, k·p interpolation between the k-points): 68 s on 4 vCPUs (AMD EPYC)."]}}